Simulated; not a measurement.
{"material": "amorphous Si₀.₅Ta₀.₅O₁.₉₃N₀.₂₁ on 4H-SiC", "family": "amorphous insulators on GaN and silicon carbide", "design": {"channel": "4H-SiC", "host": "Ta", "guest": "Si", "share": 0.5, "nitrogen": 0.1}, "what": "one periodic stack of amorphous Si₀.₅Ta₀.₅O₁.₉₃N₀.₂₁ and 4H-SiC(0001), with two interfaces", "formula": "Ta16C120H24N8O72Si136", "method": "Quenched from the melt with the learned potential PET-MAD, and partly relaxed in r²SCAN with the channel's inner planes held. The barriers use this stack's line-up, HSE06 edges for the channel, and dielectric-dependent PBE0 edges for the vibrating glass. The channel is two mirrored halves, whose backs are capped with hydrogen and face each other across a gap.", "check_against_measurements": {"summary": "Barriers for holes were compared with 18 photoemission values from three groups, mostly of simple oxides on GaN. A change of insulator within one group's values was 0.63 eV off, against 1.03 eV for predicting no change, but among the metal oxides alone it was hardly better than predicting no change. Barriers for electrons failed the same check (1.6 eV off, no better than no change), and oxynitrides, the interface's own dipole and the other properties are unchecked.", "properties": {"barrier for holes": {"bar": "missed, with an error in a change of 0.63 eV, where 0.5 was allowed and predicting no change gives 1.03", "least_change_taken_as_resolved": "0.65 eV"}}, "failed": {"barrier for electrons": "an error in a change of 1.63 eV, against a bar of 0.50 and 1.60 for predicting no change"}}, "known_limit": "Against 12 measured cases on GaN and SiC, ten of this method's conduction edges were within about 0.8 eV, as often high as low. MgO's was about 3 eV too low, and that of an oxide of Al and Ti 1.5 eV too high. So a change in the barrier for electrons between insulators was no better than predicting none.", "caveats": ["By our own rule, a cell is partly crystallised if its cations' strongest Bragg peak is over half a perfect crystal's. Glassy ones have 0.15 to 0.4 of it, and some lie between.", "The hybrid's gaps of these glasses can miss those of real films by about 2 eV either way. Silica's is 9.9 eV against a measured 8.9 (Afanas'ev and Stesmans, 2000), and MgO's barriers on GaN are 2.3 eV for holes and 0.1 for electrons, against a measured 1.2 and 2.8 (Supardan and colleagues, 2019)."], "against_photoemission": "This very pair wasn't compared. In the check's SiO₂ on 4H-SiC, the insulator's conduction edge over the channel's valence edge is 0.13 eV above one group's measured value, and the barrier for holes is 0.88 eV above one group's measured value. Nitrogen moves the valence edge, and this design may miss by another amount.", "quench_ps": 13.8, "partly_crystallised": false, "strongest_bragg_peak_of_the_cations": 0.275, "barriers_ev": {"electrons": 0.62, "holes": 2.399}, "r2scan_gap_at_one_k_point_ev": 1.814, "largest_force_left_ev_angstrom": 0.083, "structure_from_learned_potential": {"lattice_angstrom": [[9.228, 5.328, 0.0], [-9.228, 5.328, 0.0], [0.0, 0.0, 45.134]], "sites_fractional": [["Si", 0.0059, 0.5065, 0.6105], ["Si", 0.168, 0.843, 0.6075], ["Si", 0.9992, 0.0035, 0.6061], ["Si", 0.1666, 0.3357, 0.6059], ["Si", 0.3381, 0.6683, 0.6048], ["Si", 0.334, 0.1711, 0.6049], ["Si", 0.4987, 0.4996, 0.6066], ["Si", 0.6597, 0.8372, 0.6081], ["Si", 0.4934, 0.9992, 0.6075], ["Si", 0.6634, 0.3346, 0.607], ["Si", 0.8319, 0.67, 0.6082], ["Si", 0.8332, 0.1708, 0.6077], ["C", 0.1678, 0.6721, 0.5949], ["C", 0.3326, 0.0039, 0.5921], ["C", 0.1655, 0.1687, 0.5924], ["C", 0.3326, 0.4988, 0.5922], ["C", 0.4989, 0.838, 0.5916], ["C", 0.5003, 0.336, 0.5917], ["C", 0.6653, 0.6703, 0.5944], ["C", 0.8314, 0.0026, 0.5939], ["C", 0.665, 0.167, 0.5946], ["C", 0.8361, 0.5031, 0.5954], ["C", 0.9983, 0.8357, 0.5938], ["C", 0.9996, 0.3385, 0.594], ["Si", 0.1663, 0.6675, 0.5521], ["Si", 0.3334, 0.0002, 0.5509], ["Si", 0.1664, 0.1669, 0.5509], ["Si", 0.3334, 0.4994, 0.5509], ["Si", 0.5001, 0.8346, 0.5509], ["Si", 0.5001, 0.3338, 0.5508], ["Si", 0.6665, 0.6675, 0.552], ["Si", 0.8326, 0.0003, 0.5517], ["Si", 0.6662, 0.1663, 0.552], ["Si", 0.8343, 0.5006, 0.5523], ["Si", 0.9995, 0.8336, 0.5516], ["Si", 0.9996, 0.3348, 0.5518], ["C", 0.1667, 0.5, 0.5376], ["C", 0.3333, 0.8333, 0.5376], ["C", 0.1667, 1.0, 0.5376], ["C", 0.3333, 0.3333, 0.5376], ["C", 0.5, 0.6667, 0.5376], ["C", 0.5, 0.1667, 0.5376], ["C", 0.6667, 0.5, 0.5376], ["C", 0.8333, 0.8333, 0.5376], ["C", 0.6667, 1.0, 0.5376], ["C", 0.8333, 0.3333, 0.5376], ["C", 0.0, 0.6667, 0.5376], ["C", 0.0, 0.1667, 0.5376], ["Si", 0.1667, 0.5, 0.4956], ["Si", 0.3333, 0.8333, 0.4956], ["Si", 0.1667, 1.0, 0.4956], ["Si", 0.3333, 0.3333, 0.4956], ["Si", 0.5, 0.6667, 0.4956], ["Si", 0.5, 0.1667, 0.4956], ["Si", 0.6667, 0.5, 0.4956], ["Si", 0.8333, 0.8333, 0.4956], ["Si", 0.6667, 1.0, 0.4956], ["Si", 0.8333, 0.3333, 0.4956], ["Si", 0.0, 0.6667, 0.4956], ["Si", 0.0, 0.1667, 0.4956], ["C", 0.1667, 0.6667, 0.4816], ["C", 0.3333, 0.0, 0.4816], ["C", 0.1667, 0.1667, 0.4816], ["C", 0.3333, 0.5, 0.4816], ["C", 0.5, 0.8333, 0.4816], ["C", 0.5, 0.3333, 0.4816], ["C", 0.6667, 0.6667, 0.4816], ["C", 0.8333, 0.0, 0.4816], ["C", 0.6667, 0.1667, 0.4816], ["C", 0.8333, 0.5, 0.4816], ["C", 0.0, 0.8333, 0.4816], ["C", 0.0, 0.3333, 0.4816], ["Si", 0.1667, 0.6667, 0.4398], ["Si", 0.3333, 0.0, 0.4398], ["Si", 0.1667, 0.1667, 0.4398], ["Si", 0.3333, 0.5, 0.4398], ["Si", 0.5, 0.8333, 0.4398], ["Si", 0.5, 0.3333, 0.4398], ["Si", 0.6667, 0.6667, 0.4398], ["Si", 0.8333, 0.0, 0.4398], ["Si", 0.6667, 0.1667, 0.4398], ["Si", 0.8333, 0.5, 0.4398], ["Si", 0.0, 0.8333, 0.4398], ["Si", 0.0, 0.3333, 0.4398], ["C", 1.0, 0.5, 0.426], ["C", 0.1667, 0.8333, 0.426], ["C", 0.0, 0.0, 0.426], ["C", 0.1667, 0.3333, 0.426], ["C", 0.3333, 0.6667, 0.426], ["C", 0.3333, 0.1667, 0.426], ["C", 0.5, 0.5, 0.426], ["C", 0.6667, 0.8333, 0.426], ["C", 0.5, 1.0, 0.426], ["C", 0.6667, 0.3333, 0.426], ["C", 0.8333, 0.6667, 0.426], ["C", 0.8333, 0.1667, 0.426], ["Si", 1.0, 0.5, 0.384], ["Si", 0.1667, 0.8333, 0.384], ["Si", 0.0, 0.0, 0.384], ["Si", 0.1667, 0.3333, 0.384], ["Si", 0.3333, 0.6667, 0.384], ["Si", 0.3333, 0.1667, 0.384], ["Si", 0.5, 0.5, 0.384], ["Si", 0.6667, 0.8333, 0.384], ["Si", 0.5, 1.0, 0.384], ["Si", 0.6667, 0.3333, 0.384], ["Si", 0.8333, 0.6667, 0.384], ["Si", 0.8333, 0.1667, 0.384], ["C", 0.1667, 0.6667, 0.3701], ["C", 0.3333, 0.0, 0.3701], ["C", 0.1667, 0.1667, 0.3701], ["C", 0.3333, 0.5, 0.3701], ["C", 0.5, 0.8333, 0.3701], ["C", 0.5, 0.3333, 0.3701], ["C", 0.6667, 0.6667, 0.3701], ["C", 0.8333, 0.0, 0.3701], ["C", 0.6667, 0.1667, 0.3701], ["C", 0.8333, 0.5, 0.3701], ["C", 0.0, 0.8333, 0.3701], ["C", 0.0, 0.3333, 0.3701], ["H", 0.1667, 0.6667, 0.3463], ["H", 0.3333, 0.0, 0.3463], ["H", 0.1667, 0.1667, 0.3463], ["H", 0.3333, 0.5, 0.3463], ["H", 0.5, 0.8333, 0.3463], ["H", 0.5, 0.3333, 0.3463], ["H", 0.6667, 0.6667, 0.3463], ["H", 0.8333, 0.0, 0.3463], ["H", 0.6667, 0.1667, 0.3463], ["H", 0.8333, 0.5, 0.3463], ["H", 0.0, 0.8333, 0.3463], ["H", 0.0, 0.3333, 0.3463], ["Si", 0.9994, 0.5032, 0.0003], ["Si", 0.1689, 0.8389, 0.0001], ["Si", 0.9947, 0.0053, 0.9963], ["Si", 0.1679, 0.3356, 0.9997], ["Si", 0.3284, 0.6688, 0.9987], ["Si", 0.3308, 0.1679, 0.0023], ["Si", 0.4993, 0.5008, 0.0015], ["Si", 0.6595, 0.8274, 0.9959], ["Si", 0.4992, 0.0073, 0.0001], ["Si", 0.6653, 0.3384, 0.0027], ["Si", 0.8347, 0.6694, 0.9996], ["Si", 0.8241, 0.1707, 0.9978], ["C", 0.1652, 0.67, 0.0142], ["C", 0.3327, 0.003, 0.015], ["C", 0.1613, 0.1669, 0.0137], ["C", 0.3315, 0.5035, 0.0137], ["C", 0.4974, 0.8351, 0.0119], ["C", 0.4974, 0.3349, 0.0158], ["C", 0.6658, 0.6687, 0.0139], ["C", 0.8263, 0.0008, 0.0105], ["C", 0.6648, 0.1699, 0.0153], ["C", 0.8344, 0.5036, 0.0147], ["C", 0.0007, 0.8406, 0.0121], ["C", 0.9979, 0.3326, 0.0122], ["Si", 0.1666, 0.6674, 0.0557], ["Si", 0.3334, 0.0004, 0.0562], ["Si", 0.1647, 0.1661, 0.0556], ["Si", 0.333, 0.5009, 0.0557], ["Si", 0.4999, 0.8334, 0.0547], ["Si", 0.4997, 0.3337, 0.0567], ["Si", 0.6666, 0.6676, 0.0554], ["Si", 0.8317, 0.9998, 0.0542], ["Si", 0.6666, 0.1667, 0.0562], ["Si", 0.8339, 0.501, 0.0561], ["Si", 0.0002, 0.8353, 0.0549], ["Si", 0.9994, 0.3325, 0.0551], ["C", 0.1667, 0.5, 0.0696], ["C", 0.3333, 0.8333, 0.0696], ["C", 0.1667, 1.0, 0.0696], ["C", 0.3333, 0.3333, 0.0696], ["C", 0.5, 0.6667, 0.0696], ["C", 0.5, 0.1667, 0.0696], ["C", 0.6667, 0.5, 0.0696], ["C", 0.8333, 0.8333, 0.0696], ["C", 0.6667, 1.0, 0.0696], ["C", 0.8333, 0.3333, 0.0696], ["C", 0.0, 0.6667, 0.0696], ["C", 0.0, 0.1667, 0.0696], ["Si", 0.1667, 0.5, 0.1116], ["Si", 0.3333, 0.8333, 0.1116], ["Si", 0.1667, 1.0, 0.1116], ["Si", 0.3333, 0.3333, 0.1116], ["Si", 0.5, 0.6667, 0.1116], ["Si", 0.5, 0.1667, 0.1116], ["Si", 0.6667, 0.5, 0.1116], ["Si", 0.8333, 0.8333, 0.1116], ["Si", 0.6667, 1.0, 0.1116], ["Si", 0.8333, 0.3333, 0.1116], ["Si", 0.0, 0.6667, 0.1116], ["Si", 0.0, 0.1667, 0.1116], ["C", 0.1667, 0.6667, 0.1255], ["C", 0.3333, 0.0, 0.1255], ["C", 0.1667, 0.1667, 0.1255], ["C", 0.3333, 0.5, 0.1255], ["C", 0.5, 0.8333, 0.1255], ["C", 0.5, 0.3333, 0.1255], ["C", 0.6667, 0.6667, 0.1255], ["C", 0.8333, 0.0, 0.1255], ["C", 0.6667, 0.1667, 0.1255], ["C", 0.8333, 0.5, 0.1255], ["C", 0.0, 0.8333, 0.1255], ["C", 0.0, 0.3333, 0.1255], ["Si", 0.1667, 0.6667, 0.1674], ["Si", 0.3333, 0.0, 0.1674], ["Si", 0.1667, 0.1667, 0.1674], ["Si", 0.3333, 0.5, 0.1674], ["Si", 0.5, 0.8333, 0.1674], ["Si", 0.5, 0.3333, 0.1674], ["Si", 0.6667, 0.6667, 0.1674], ["Si", 0.8333, 0.0, 0.1674], ["Si", 0.6667, 0.1667, 0.1674], ["Si", 0.8333, 0.5, 0.1674], ["Si", 0.0, 0.8333, 0.1674], ["Si", 0.0, 0.3333, 0.1674], ["C", 1.0, 0.5, 0.1812], ["C", 0.1667, 0.8333, 0.1812], ["C", 0.0, 0.0, 0.1812], ["C", 0.1667, 0.3333, 0.1812], ["C", 0.3333, 0.6667, 0.1812], ["C", 0.3333, 0.1667, 0.1812], ["C", 0.5, 0.5, 0.1812], ["C", 0.6667, 0.8333, 0.1812], ["C", 0.5, 1.0, 0.1812], ["C", 0.6667, 0.3333, 0.1812], ["C", 0.8333, 0.6667, 0.1812], ["C", 0.8333, 0.1667, 0.1812], ["Si", 1.0, 0.5, 0.2231], ["Si", 0.1667, 0.8333, 0.2231], ["Si", 0.0, 0.0, 0.2231], ["Si", 0.1667, 0.3333, 0.2231], ["Si", 0.3333, 0.6667, 0.2231], ["Si", 0.3333, 0.1667, 0.2231], ["Si", 0.5, 0.5, 0.2231], ["Si", 0.6667, 0.8333, 0.2231], ["Si", 0.5, 1.0, 0.2231], ["Si", 0.6667, 0.3333, 0.2231], ["Si", 0.8333, 0.6667, 0.2231], ["Si", 0.8333, 0.1667, 0.2231], ["C", 0.1667, 0.6667, 0.2371], ["C", 0.3333, 0.0, 0.2371], ["C", 0.1667, 0.1667, 0.2371], ["C", 0.3333, 0.5, 0.2371], ["C", 0.5, 0.8333, 0.2371], ["C", 0.5, 0.3333, 0.2371], ["C", 0.6667, 0.6667, 0.2371], ["C", 0.8333, 0.0, 0.2371], ["C", 0.6667, 0.1667, 0.2371], ["C", 0.8333, 0.5, 0.2371], ["C", 0.0, 0.8333, 0.2371], ["C", 0.0, 0.3333, 0.2371], ["H", 0.1667, 0.6667, 0.2608], ["H", 0.3333, 0.0, 0.2608], ["H", 0.1667, 0.1667, 0.2608], ["H", 0.3333, 0.5, 0.2608], ["H", 0.5, 0.8333, 0.2608], ["H", 0.5, 0.3333, 0.2608], ["H", 0.6667, 0.6667, 0.2608], ["H", 0.8333, 0.0, 0.2608], ["H", 0.6667, 0.1667, 0.2608], ["H", 0.8333, 0.5, 0.2608], ["H", 0.0, 0.8333, 0.2608], ["H", 0.0, 0.3333, 0.2608], ["Si", 0.3177, 0.0282, 0.8713], ["O", 0.6361, 0.8473, 0.6434], ["O", 0.859, 0.8451, 0.8017], ["O", 0.1749, 0.8761, 0.6433], ["O", 0.7819, 0.9927, 0.9178], ["Si", 0.3506, 0.9171, 0.7352], ["Ta", 0.5247, 0.326, 0.8955], ["O", 0.2178, 0.4697, 0.9053], ["O", 0.6189, 0.7141, 0.9033], ["O", 0.6817, 0.4985, 0.9107], ["N", 0.643, 0.7905, 0.9583], ["O", 0.2458, 0.6647, 0.8192], ["Ta", 0.6684, 0.6161, 0.9416], ["O", 0.4913, 0.8693, 0.9158], ["O", 0.263, 0.6953, 0.6833], ["O", 0.6078, 0.4643, 0.7531], ["Ta", 0.4508, 0.1434, 0.788], ["N", 0.9461, 0.7603, 0.8539], ["O", 0.4314, 0.6771, 0.8614], ["O", 0.8981, 0.0365, 0.6999], ["O", 0.343, 0.3931, 0.7524], ["O", 0.4844, 0.4778, 0.7024], ["O", 0.6437, 0.332, 0.6424], ["O", 0.9799, 0.9186, 0.9065], ["O", 0.9083, 0.9971, 0.8576], ["Ta", 0.0756, 0.0788, 0.7232], ["O", 0.0273, 0.516, 0.6477], ["O", 0.3102, 0.6655, 0.9621], ["O", 0.1975, 0.3414, 0.9627], ["O", 0.735, 0.49, 0.6892], ["O", 0.8538, 0.1807, 0.6448], ["Si", 0.6503, 0.1928, 0.9492], ["Ta", 0.8969, 0.0126, 0.7819], ["Ta", 0.7283, 0.8495, 0.7226], ["O", 0.172, 0.0054, 0.7006], ["Si", 0.8046, 0.0591, 0.8472], ["O", 0.4653, 0.8837, 0.7507], ["Ta", 0.3429, 0.8998, 0.9344], ["O", 0.4568, 0.1881, 0.8628], ["O", 0.452, 0.2066, 0.6905], ["Si", 0.1461, 0.4926, 0.815], ["N", 0.4627, 0.9817, 0.6459], ["Si", 0.4942, 0.5083, 0.7371], ["O", 0.6561, 0.2705, 0.7859], ["O", 0.3259, 0.1812, 0.9662], ["Si", 0.949, 0.0314, 0.9248], ["O", 0.7948, 0.1838, 0.9616], ["O", 0.7513, 0.9858, 0.7553], ["Si", 0.8208, 0.7271, 0.83], ["Si", 0.0913, 0.597, 0.6801], ["Si", 0.6273, 0.8523, 0.9249], ["N", 0.5039, 0.0325, 0.9623], ["Si", 0.554, 0.635, 0.8695], ["O", 0.0395, 0.1899, 0.9093], ["Ta", 0.4292, 0.817, 0.8357], ["O", 0.9269, 0.9062, 0.7428], ["O", 0.3739, 0.0682, 0.7505], ["N", 0.0955, 0.1576, 0.7655], ["O", 0.3427, 0.2345, 0.7972], ["O", 0.1534, 0.3207, 0.6422], ["Si", 0.2484, 0.3006, 0.7806], ["O", 0.7729, 0.5768, 0.8094], ["Ta", 0.7523, 0.4725, 0.7762], ["O", 0.908, 0.5686, 0.7515], ["Ta", 0.0271, 0.3335, 0.8855], ["O", 0.0079, 0.6871, 0.6872], ["Ta", 0.5475, 0.3867, 0.6724], ["O", 0.9649, 0.4296, 0.9094], ["O", 0.5053, 0.7778, 0.7988], ["O", 0.5019, 0.4649, 0.8705], ["O", 0.3387, 0.8971, 0.8597], ["O", 0.0553, 0.495, 0.7111], ["Ta", 0.1018, 0.5845, 0.7491], ["O", 0.8347, 0.6772, 0.6443], ["N", 0.831, 0.6628, 0.9626], ["O", 0.199, 0.8571, 0.9644], ["O", 0.9893, 0.0245, 0.9598], ["N", 0.5638, 0.6874, 0.7456], ["O", 0.1937, 0.7237, 0.9141], ["O", 0.4982, 0.4826, 0.6425], ["O", 0.8447, 0.1979, 0.8674], ["O", 0.1722, 0.0294, 0.8627], ["Ta", 0.1488, 0.5541, 0.9325], ["O", 0.2889, 0.6151, 0.7577], ["Si", 0.338, 0.3262, 0.9513], ["O", 0.0828, 0.4213, 0.8468], ["O", 0.42, 0.9881, 0.8078], ["Ta", 0.4622, 0.8228, 0.6669], ["O", 0.6677, 0.7031, 0.8427], ["O", 0.336, 0.172, 0.6413], ["O", 0.3245, 0.0226, 0.9079], ["O", 0.3909, 0.9441, 0.7006], ["O", 0.7883, 0.7469, 0.6974], ["Si", 0.9984, 0.917, 0.8701], ["Ta", 0.317, 0.0255, 0.6699], ["O", 0.0341, 0.4767, 0.7869], ["O", 0.5999, 0.8716, 0.6983], ["O", 0.0047, 0.0228, 0.6431], ["Si", 0.4584, 0.7406, 0.7652], ["O", 0.6312, 0.9552, 0.8455], ["O", 0.6617, 0.332, 0.9667], ["O", 0.8626, 0.1111, 0.8123], ["O", 0.6151, 0.2229, 0.9157], ["N", 0.4909, 0.4778, 0.9633], ["O", 0.2246, 0.4026, 0.8031], ["Si", 0.8474, 0.6556, 0.6796], ["O", 0.3634, 0.3013, 0.9169], ["Ta", 0.0043, 0.1703, 0.6653], ["O", 0.1367, 0.248, 0.6991], ["O", 0.1861, 0.7869, 0.7427], ["O", 0.3657, 0.6636, 0.6396], ["O", 0.0132, 0.5047, 0.9647]]}, "structure_after_r2scan": {"lattice_angstrom": [[9.228, 5.328, 0.0], [-9.228, 5.328, 0.0], [0.0, 0.0, 45.134]], "sites_fractional": [["Si", 0.0073, 0.5033, 0.6101], ["Si", 0.1695, 0.8402, 0.6076], ["Si", 0.0006, 0.0004, 0.606], ["Si", 0.1673, 0.3326, 0.6062], ["Si", 0.3398, 0.6656, 0.605], ["Si", 0.3359, 0.1684, 0.6054], ["Si", 0.5, 0.4969, 0.6068], ["Si", 0.6621, 0.8345, 0.6076], ["Si", 0.4955, 0.9961, 0.6073], ["Si", 0.6654, 0.3316, 0.6067], ["Si", 0.8339, 0.6668, 0.6081], ["Si", 0.8349, 0.1678, 0.6079], ["C", 0.1697, 0.6699, 0.595], ["C", 0.3342, 0.0018, 0.5923], ["C", 0.1674, 0.1662, 0.5928], ["C", 0.3333, 0.496, 0.5925], ["C", 0.5003, 0.8351, 0.5915], ["C", 0.5014, 0.3335, 0.5919], ["C", 0.667, 0.6677, 0.5945], ["C", 0.8332, 0.0003, 0.5939], ["C", 0.6668, 0.1643, 0.5945], ["C", 0.8373, 0.5005, 0.5951], ["C", 0.9995, 0.8331, 0.5938], ["C", 0.0008, 0.3358, 0.5941], ["Si", 0.1668, 0.6673, 0.5521], ["Si", 0.3337, 0.0, 0.551], ["Si", 0.1669, 0.1666, 0.551], ["Si", 0.3333, 0.4987, 0.551], ["Si", 0.5002, 0.8341, 0.5508], ["Si", 0.5001, 0.3333, 0.5509], ["Si", 0.6666, 0.6668, 0.552], ["Si", 0.8328, 0.9998, 0.5517], ["Si", 0.6666, 0.1656, 0.5519], ["Si", 0.8346, 0.5001, 0.5522], ["Si", 0.9998, 0.8332, 0.5516], ["Si", 0.9998, 0.3341, 0.5518], ["C", 0.1667, 0.5, 0.5376], ["C", 0.3333, 0.8333, 0.5376], ["C", 0.1667, 1.0, 0.5376], ["C", 0.3333, 0.3333, 0.5376], ["C", 0.5, 0.6667, 0.5376], ["C", 0.5, 0.1667, 0.5376], ["C", 0.6667, 0.5, 0.5376], ["C", 0.8333, 0.8333, 0.5376], ["C", 0.6667, 1.0, 0.5376], ["C", 0.8333, 0.3333, 0.5376], ["C", 0.0, 0.6667, 0.5376], ["C", 0.0, 0.1667, 0.5376], ["Si", 0.1667, 0.5, 0.4956], ["Si", 0.3333, 0.8333, 0.4956], ["Si", 0.1667, 1.0, 0.4956], ["Si", 0.3333, 0.3333, 0.4956], ["Si", 0.5, 0.6667, 0.4956], ["Si", 0.5, 0.1667, 0.4956], ["Si", 0.6667, 0.5, 0.4956], ["Si", 0.8333, 0.8333, 0.4956], ["Si", 0.6667, 1.0, 0.4956], ["Si", 0.8333, 0.3333, 0.4956], ["Si", 0.0, 0.6667, 0.4956], ["Si", 0.0, 0.1667, 0.4956], ["C", 0.1667, 0.6667, 0.4816], ["C", 0.3333, 0.0, 0.4816], ["C", 0.1667, 0.1667, 0.4816], ["C", 0.3333, 0.5, 0.4816], ["C", 0.5, 0.8333, 0.4816], ["C", 0.5, 0.3333, 0.4816], ["C", 0.6667, 0.6667, 0.4816], ["C", 0.8333, 0.0, 0.4816], ["C", 0.6667, 0.1667, 0.4816], ["C", 0.8333, 0.5, 0.4816], ["C", 0.0, 0.8333, 0.4816], ["C", 0.0, 0.3333, 0.4816], ["Si", 0.1667, 0.6667, 0.4398], ["Si", 0.3333, 0.0, 0.4398], ["Si", 0.1667, 0.1667, 0.4398], ["Si", 0.3333, 0.5, 0.4398], ["Si", 0.5, 0.8333, 0.4398], ["Si", 0.5, 0.3333, 0.4398], ["Si", 0.6667, 0.6667, 0.4398], ["Si", 0.8333, 0.0, 0.4398], ["Si", 0.6667, 0.1667, 0.4398], ["Si", 0.8333, 0.5, 0.4398], ["Si", 0.0, 0.8333, 0.4398], ["Si", 0.0, 0.3333, 0.4398], ["C", 1.0, 0.5, 0.426], ["C", 0.1667, 0.8333, 0.426], ["C", 0.0, 0.0, 0.426], ["C", 0.1667, 0.3333, 0.426], ["C", 0.3333, 0.6667, 0.426], ["C", 0.3333, 0.1667, 0.426], ["C", 0.5, 0.5, 0.426], ["C", 0.6667, 0.8333, 0.426], ["C", 0.5, 1.0, 0.426], ["C", 0.6667, 0.3333, 0.426], ["C", 0.8333, 0.6667, 0.426], ["C", 0.8333, 0.1667, 0.426], ["Si", 1.0, 0.5, 0.384], ["Si", 0.1667, 0.8333, 0.384], ["Si", 0.0, 0.0, 0.384], ["Si", 0.1667, 0.3333, 0.384], ["Si", 0.3333, 0.6667, 0.384], ["Si", 0.3333, 0.1667, 0.384], ["Si", 0.5, 0.5, 0.384], ["Si", 0.6667, 0.8333, 0.384], ["Si", 0.5, 1.0, 0.384], ["Si", 0.6667, 0.3333, 0.384], ["Si", 0.8333, 0.6667, 0.384], ["Si", 0.8333, 0.1667, 0.384], ["C", 0.1667, 0.6667, 0.3701], ["C", 0.3333, 0.0, 0.3701], ["C", 0.1667, 0.1667, 0.3701], ["C", 0.3333, 0.5, 0.3701], ["C", 0.5, 0.8333, 0.3701], ["C", 0.5, 0.3333, 0.3701], ["C", 0.6667, 0.6667, 0.3701], ["C", 0.8333, 0.0, 0.3701], ["C", 0.6667, 0.1667, 0.3701], ["C", 0.8333, 0.5, 0.3701], ["C", 0.0, 0.8333, 0.3701], ["C", 0.0, 0.3333, 0.3701], ["H", 0.1667, 0.6667, 0.3463], ["H", 0.3333, 0.0, 0.3463], ["H", 0.1667, 0.1667, 0.3463], ["H", 0.3333, 0.5, 0.3463], ["H", 0.5, 0.8333, 0.3463], ["H", 0.5, 0.3333, 0.3463], ["H", 0.6667, 0.6667, 0.3463], ["H", 0.8333, 0.0, 0.3463], ["H", 0.6667, 0.1667, 0.3463], ["H", 0.8333, 0.5, 0.3463], ["H", 0.0, 0.8333, 0.3463], ["H", 0.0, 0.3333, 0.3463], ["Si", 0.0003, 0.499, 0.0003], ["Si", 0.1696, 0.8351, 0.0003], ["Si", 0.9964, 0.0012, 0.9971], ["Si", 0.1692, 0.3321, 0.9999], ["Si", 0.3298, 0.666, 0.9992], ["Si", 0.3312, 0.1645, 0.0026], ["Si", 0.4998, 0.4967, 0.0017], ["Si", 0.6614, 0.8231, 0.9961], ["Si", 0.4998, 0.0028, 0.0006], ["Si", 0.6654, 0.333, 0.0027], ["Si", 0.8351, 0.6646, 0.0001], ["Si", 0.8257, 0.1662, 0.9983], ["C", 0.1655, 0.6665, 0.0142], ["C", 0.3331, 0.9998, 0.015], ["C", 0.1621, 0.1639, 0.014], ["C", 0.3325, 0.5007, 0.0137], ["C", 0.4989, 0.8318, 0.012], ["C", 0.4983, 0.3313, 0.0159], ["C", 0.6665, 0.6651, 0.014], ["C", 0.8279, 0.9973, 0.0107], ["C", 0.6657, 0.1662, 0.0155], ["C", 0.8348, 0.4989, 0.0146], ["C", 0.0014, 0.8367, 0.0123], ["C", 0.9991, 0.3293, 0.0123], ["Si", 0.1665, 0.6667, 0.0557], ["Si", 0.3334, 0.9999, 0.0563], ["Si", 0.1647, 0.1656, 0.0557], ["Si", 0.3331, 0.5005, 0.0557], ["Si", 0.5001, 0.8328, 0.0548], ["Si", 0.4999, 0.333, 0.0567], ["Si", 0.6665, 0.6668, 0.0556], ["Si", 0.8318, 0.999, 0.0543], ["Si", 0.6665, 0.1661, 0.0563], ["Si", 0.8339, 0.5, 0.056], ["Si", 0.0004, 0.8345, 0.055], ["Si", 0.9996, 0.3318, 0.0551], ["C", 0.1667, 0.5, 0.0696], ["C", 0.3333, 0.8333, 0.0696], ["C", 0.1667, 1.0, 0.0696], ["C", 0.3333, 0.3333, 0.0696], ["C", 0.5, 0.6667, 0.0696], ["C", 0.5, 0.1667, 0.0696], ["C", 0.6667, 0.5, 0.0696], ["C", 0.8333, 0.8333, 0.0696], ["C", 0.6667, 1.0, 0.0696], ["C", 0.8333, 0.3333, 0.0696], ["C", 0.0, 0.6667, 0.0696], ["C", 0.0, 0.1667, 0.0696], ["Si", 0.1667, 0.5, 0.1116], ["Si", 0.3333, 0.8333, 0.1116], ["Si", 0.1667, 1.0, 0.1116], ["Si", 0.3333, 0.3333, 0.1116], ["Si", 0.5, 0.6667, 0.1116], ["Si", 0.5, 0.1667, 0.1116], ["Si", 0.6667, 0.5, 0.1116], ["Si", 0.8333, 0.8333, 0.1116], ["Si", 0.6667, 1.0, 0.1116], ["Si", 0.8333, 0.3333, 0.1116], ["Si", 0.0, 0.6667, 0.1116], ["Si", 0.0, 0.1667, 0.1116], ["C", 0.1667, 0.6667, 0.1255], ["C", 0.3333, 0.0, 0.1255], ["C", 0.1667, 0.1667, 0.1255], ["C", 0.3333, 0.5, 0.1255], ["C", 0.5, 0.8333, 0.1255], ["C", 0.5, 0.3333, 0.1255], ["C", 0.6667, 0.6667, 0.1255], ["C", 0.8333, 0.0, 0.1255], ["C", 0.6667, 0.1667, 0.1255], ["C", 0.8333, 0.5, 0.1255], ["C", 0.0, 0.8333, 0.1255], ["C", 0.0, 0.3333, 0.1255], ["Si", 0.1667, 0.6667, 0.1674], ["Si", 0.3333, 0.0, 0.1674], ["Si", 0.1667, 0.1667, 0.1674], ["Si", 0.3333, 0.5, 0.1674], ["Si", 0.5, 0.8333, 0.1674], ["Si", 0.5, 0.3333, 0.1674], ["Si", 0.6667, 0.6667, 0.1674], ["Si", 0.8333, 0.0, 0.1674], ["Si", 0.6667, 0.1667, 0.1674], ["Si", 0.8333, 0.5, 0.1674], ["Si", 0.0, 0.8333, 0.1674], ["Si", 0.0, 0.3333, 0.1674], ["C", 1.0, 0.5, 0.1812], ["C", 0.1667, 0.8333, 0.1812], ["C", 0.0, 0.0, 0.1812], ["C", 0.1667, 0.3333, 0.1812], ["C", 0.3333, 0.6667, 0.1812], ["C", 0.3333, 0.1667, 0.1812], ["C", 0.5, 0.5, 0.1812], ["C", 0.6667, 0.8333, 0.1812], ["C", 0.5, 1.0, 0.1812], ["C", 0.6667, 0.3333, 0.1812], ["C", 0.8333, 0.6667, 0.1812], ["C", 0.8333, 0.1667, 0.1812], ["Si", 1.0, 0.5, 0.2231], ["Si", 0.1667, 0.8333, 0.2231], ["Si", 0.0, 0.0, 0.2231], ["Si", 0.1667, 0.3333, 0.2231], ["Si", 0.3333, 0.6667, 0.2231], ["Si", 0.3333, 0.1667, 0.2231], ["Si", 0.5, 0.5, 0.2231], ["Si", 0.6667, 0.8333, 0.2231], ["Si", 0.5, 1.0, 0.2231], ["Si", 0.6667, 0.3333, 0.2231], ["Si", 0.8333, 0.6667, 0.2231], ["Si", 0.8333, 0.1667, 0.2231], ["C", 0.1667, 0.6667, 0.2371], ["C", 0.3333, 0.0, 0.2371], ["C", 0.1667, 0.1667, 0.2371], ["C", 0.3333, 0.5, 0.2371], ["C", 0.5, 0.8333, 0.2371], ["C", 0.5, 0.3333, 0.2371], ["C", 0.6667, 0.6667, 0.2371], ["C", 0.8333, 0.0, 0.2371], ["C", 0.6667, 0.1667, 0.2371], ["C", 0.8333, 0.5, 0.2371], ["C", 0.0, 0.8333, 0.2371], ["C", 0.0, 0.3333, 0.2371], ["H", 0.1667, 0.6667, 0.2608], ["H", 0.3333, 0.0, 0.2608], ["H", 0.1667, 0.1667, 0.2608], ["H", 0.3333, 0.5, 0.2608], ["H", 0.5, 0.8333, 0.2608], ["H", 0.5, 0.3333, 0.2608], ["H", 0.6667, 0.6667, 0.2608], ["H", 0.8333, 0.0, 0.2608], ["H", 0.6667, 0.1667, 0.2608], ["H", 0.8333, 0.5, 0.2608], ["H", 0.0, 0.8333, 0.2608], ["H", 0.0, 0.3333, 0.2608], ["Si", 0.3284, 0.0112, 0.8716], ["O", 0.6413, 0.8456, 0.6431], ["O", 0.8818, 0.826, 0.8025], ["O", 0.1786, 0.8727, 0.6435], ["O", 0.7915, 0.9775, 0.9174], ["Si", 0.362, 0.9003, 0.735], ["Ta", 0.5302, 0.3117, 0.8959], ["O", 0.2268, 0.4572, 0.9058], ["O", 0.627, 0.7021, 0.9027], ["O", 0.6841, 0.4829, 0.9115], ["N", 0.646, 0.7805, 0.9584], ["O", 0.258, 0.6462, 0.8186], ["Ta", 0.6709, 0.6046, 0.9417], ["O", 0.4976, 0.8563, 0.9161], ["O", 0.2677, 0.6901, 0.6829], ["O", 0.6318, 0.4587, 0.7528], ["Ta", 0.4646, 0.1237, 0.7881], ["N", 0.9526, 0.736, 0.8563], ["O", 0.441, 0.6587, 0.8609], ["O", 0.907, 0.0308, 0.701], ["O", 0.365, 0.3753, 0.7541], ["O", 0.4919, 0.4644, 0.7031], ["O", 0.6473, 0.323, 0.6421], ["O", 0.9923, 0.9035, 0.908], ["O", 0.915, 0.9713, 0.8589], ["Ta", 0.0879, 0.0687, 0.7232], ["O", 0.0305, 0.509, 0.6472], ["O", 0.3144, 0.6641, 0.9622], ["O", 0.201, 0.3392, 0.9626], ["O", 0.7374, 0.4776, 0.6881], ["O", 0.855, 0.1731, 0.645], ["Si", 0.6529, 0.1827, 0.9495], ["Ta", 0.913, 0.9908, 0.7823], ["Ta", 0.7385, 0.8392, 0.7226], ["O", 0.1818, 0.9899, 0.7015], ["Si", 0.8172, 0.0384, 0.8478], ["O", 0.4774, 0.8669, 0.7502], ["Ta", 0.3469, 0.8829, 0.9355], ["O", 0.4637, 0.172, 0.863], ["O", 0.4586, 0.1962, 0.6909], ["Si", 0.1615, 0.4732, 0.8145], ["N", 0.4676, 0.9753, 0.6459], ["Si", 0.5109, 0.4948, 0.7378], ["O", 0.6686, 0.2536, 0.7851], ["O", 0.325, 0.1761, 0.9666], ["Si", 0.9581, 0.0172, 0.9252], ["O", 0.7966, 0.175, 0.962], ["O", 0.7645, 0.9687, 0.7567], ["Si", 0.8344, 0.7065, 0.8309], ["Si", 0.0966, 0.5861, 0.6795], ["Si", 0.6346, 0.8404, 0.9247], ["N", 0.5054, 0.0234, 0.9625], ["Si", 0.5655, 0.6199, 0.8691], ["O", 0.0516, 0.1751, 0.9095], ["Ta", 0.4408, 0.8001, 0.8356], ["O", 0.9388, 0.8929, 0.7424], ["O", 0.384, 0.0492, 0.7509], ["N", 0.1108, 0.1416, 0.7659], ["O", 0.354, 0.2104, 0.7985], ["O", 0.1535, 0.3145, 0.6426], ["Si", 0.2649, 0.2812, 0.7816], ["O", 0.7881, 0.5557, 0.8105], ["Ta", 0.7692, 0.4562, 0.7766], ["O", 0.9265, 0.5518, 0.7523], ["Ta", 0.0403, 0.3188, 0.8856], ["O", 0.0111, 0.6728, 0.6877], ["Ta", 0.5481, 0.3749, 0.6716], ["O", 0.9716, 0.4095, 0.9093], ["O", 0.5178, 0.7611, 0.7987], ["O", 0.5107, 0.4493, 0.8699], ["O", 0.3516, 0.8812, 0.8598], ["O", 0.0656, 0.478, 0.7095], ["Ta", 0.1163, 0.5638, 0.748], ["O", 0.8411, 0.6714, 0.6442], ["N", 0.8305, 0.6528, 0.9631], ["O", 0.2025, 0.8498, 0.9646], ["O", 0.9928, 0.0161, 0.9604], ["N", 0.5781, 0.6737, 0.7458], ["O", 0.1943, 0.7067, 0.9145], ["O", 0.501, 0.4779, 0.6428], ["O", 0.8587, 0.1789, 0.8675], ["O", 0.1797, 0.0065, 0.8631], ["Ta", 0.1528, 0.5394, 0.9331], ["O", 0.3038, 0.5961, 0.7571], ["Si", 0.3409, 0.3207, 0.9511], ["O", 0.094, 0.4037, 0.8463], ["O", 0.435, 0.9691, 0.808], ["Ta", 0.4703, 0.8176, 0.667], ["O", 0.6804, 0.6858, 0.8423], ["O", 0.3427, 0.1689, 0.6423], ["O", 0.3333, 0.0064, 0.9081], ["O", 0.4039, 0.9358, 0.7004], ["O", 0.7969, 0.7363, 0.6975], ["Si", 0.0077, 0.8949, 0.8717], ["Ta", 0.3247, 0.0178, 0.67], ["O", 0.0517, 0.453, 0.7858], ["O", 0.6076, 0.8589, 0.6986], ["O", 0.0059, 0.017, 0.6433], ["Si", 0.4713, 0.7244, 0.765], ["O", 0.6431, 0.9358, 0.8459], ["O", 0.6602, 0.3208, 0.9667], ["O", 0.8777, 0.0869, 0.8129], ["O", 0.622, 0.2098, 0.9156], ["N", 0.4924, 0.4721, 0.9634], ["O", 0.2445, 0.3853, 0.8042], ["Si", 0.8521, 0.643, 0.6791], ["O", 0.37, 0.2916, 0.9171], ["Ta", 0.0056, 0.1628, 0.6655], ["O", 0.147, 0.234, 0.6986], ["O", 0.1995, 0.7665, 0.7425], ["O", 0.3723, 0.6599, 0.6396], ["O", 0.0157, 0.4972, 0.9645]]}, "definitions": "The barrier for holes is the channel's valence edge less the insulator's, and that for electrons is the insulator's conduction edge less the channel's. By our own rule, the glass's valence edge passes over one filled level for every 20 anions, which in oxides usually puts it 0.2 to 0.7 eV under the highest, and with nitrogen can put it further. Its conduction edge passes over up to as many empty levels that are spread over fewer than ten atoms.", "run_times": ["r²SCAN and HSE06 on the channel's crystal (8 atoms): 8 s on 16 vCPUs (Intel Xeon).", "melt, quench and vibrations of the glass with PET-MAD, 6 runs (107 atoms): 2,102 to 2,209 s each on 4 vCPUs (AMD EPYC).", "r²SCAN relaxation of the glass in the DFT code, 6 runs (107 atoms): 176 to 230 s each on 16 vCPUs (AMD EPYC, Intel Xeon).", "levels of the glass in the DFT code, once with HSE06 and twice with dielectric-dependent PBE0, 6 runs (107 atoms): 232 to 495 s each on 16 vCPUs (AMD EPYC, Intel Xeon).", "melt and quench of the insulator on the channel with PET-MAD, 10 runs (280 atoms): 1,139 to 3,876 s each on 16 vCPUs (AMD EPYC).", "r²SCAN relaxation of the stack in the DFT code, 10 runs (376 atoms): 168 to 391 s each on 16 vCPUs (AMD EPYC)."]}